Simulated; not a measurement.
{"formula": "Y2Rh5Ga4", "space_group": "Fmmm", "property": "relaxed structure and formation energy", "method": {"name": "r²SCAN", "program": "dft", "known_error": "On alloys and other crystals with few anions or none in our tests, it missed measured formation enthalpies by 0.05 eV per atom and volumes by 1.5% on average. Its competing phases and elements may have used any of our builds. Put on one zero, their energies agreed within 0.13 meV per atom in nine of ten, but about one magnetic run in fifty ended in another state."}, "notes": ["A learned potential took the relaxation's first steps, and DFT finished it. No distortion of lower symmetry was looked for, except any that an order of spins or orbitals brings, so the crystal may be unstable against one.", "The hull is built from a list of measured and predicted phases of these elements, in the same method. Most of those were relaxed by a learned potential and then loosely by DFT, which in a few left the potential's cell as it was.", "In our tests the cohesive energies of 22 transition metals missed by 0.4 eV per atom on average, and a compound carries its elements' errors in proportion.", "The states at the Fermi level are averaged over about 0.1 eV.", "A label such as Rh1 counts that element's sites, in the structure's order.", "The formation energy is relative to hcp Y (ferromagnetic in r²SCAN, unlike the real metal; the moments lower that metal by about 40 meV per Y atom), fcc Rh and α-Ga.", "Our list of phases has no other structure of this formula, so none was compared."], "structure": {"cell": {"a": 5.675, "b": 9.439, "c": 14.588}, "sites": [["Y", "8i", 0, 0, 0.3772], ["Rh", "4a", 0, 0, 0], ["Rh", "8e", 0.25, 0.25, 0], ["Rh", "8f", 0.25, 0.25, 0.25], ["Ga", "16m", 0, 0.1567, 0.1308]], "relaxed_in": "r²SCAN", "before_relaxation": {"source": "a calculated one from the Alexandria database", "space_group": "Fmmm", "cell": {"a": 5.715, "b": 9.474, "c": 14.812}, "sites": [["Y", "8i", 0, 0, 0.3782], ["Rh", "4a", 0, 0, 0], ["Rh", "8e", 0.25, 0.25, 0], ["Rh", "8f", 0.25, 0.25, 0.25], ["Ga", "16m", 0, 0.1571, 0.1307]]}}, "values": {"formation_energy_eV_per_atom": -0.798, "energy_above_hull_meV_per_atom": 78, "cohesive_energy_eV_per_atom": 5.05, "band_gap_eV": 0.0, "states_at_fermi_level_per_eV_per_atom": 0.46, "unenhanced_sommerfeld_coefficient_mJ_per_K2_per_mol_of_atoms": 1.08, "density_g_per_cm3": 8.25, "volume_Å3_per_atom": 17.76, "magnetic_order": "none", "dimensions_of_bonding": 3, "is_polar": false, "nearest_neighbours_Å": {"Rh–Ga": 2.41, "Y–Ga": 3.2}, "neighbours": {"Y": "8 Ga (4 at 3.20, 2 at 3.24 and 2 at 3.89 Å), 10 Rh (4 at 3.28, 4 at 3.32 and 2 at 3.36 Å) and 1 Y at 3.58 Å", "Rh1": "4 Ga at 2.41 Å, 4 Rh at 2.75 Å and 4 Y at 3.36 Å [icosahedron]", "Rh2": "4 Ga at 2.54 Å, 4 Rh (2 at 2.75 and 2 at 2.84 Å) and 4 Y at 3.28 Å", "Rh3": "4 Ga at 2.41 Å, 2 Rh at 2.84 Å and 4 Y at 3.32 Å", "Ga": "5 Rh (3 at 2.41 and 2 at 2.54 Å), 1 Ga at 2.96 Å and 4 Y (2 at 3.20, 1 at 3.24 and 1 at 3.89 Å) [3 more Ga at 3.34 to 3.82 Å]"}, "lowest_mixture_of_other_formulas": [{"formula": "Y2Rh4Ga3", "space_group": "Cmce", "share_of_atoms": 0.818, "formation_energy_eV_per_atom": -0.909, "structure_is_from": "OQMD"}, {"formula": "RhGa", "space_group": "Pm-3m", "share_of_atoms": 0.182, "formation_energy_eV_per_atom": -0.727, "structure_is_from": "the Materials Project"}], "energy_above_that_mixture_meV_per_atom": 78}, "notes_on_the_results": {"notes": ["No lower state came from starting with parallel or opposed spins."]}, "run_times": {"relaxation_and_ground_state": ["The learned potential PET-MAD, first guess at the structure, which DFT may not use (11 atoms): 14 s on 4 vCPUs (AMD EPYC).", "r²SCAN single point, 7 runs (11 atoms): from 11 s (192 k-points, light settings) to 41 s (192 k-points, spin-polarised, light settings) on 4 vCPUs, summing to 3.2 min.", "r²SCAN single point, 4 runs (spin-polarised, light settings): from 10 s (11 atoms, 192 k-points) to 20 s (22 atoms, 96 k-points) on 16 vCPUs (AMD EPYC), summing to 60 s.", "r²SCAN relaxation (11 atoms, 192 k-points, 5 steps): 8 s on 16 vCPUs (AMD EPYC).", "r²SCAN single point with band energies (11 atoms, 245 k-points, bands at 188 k-points): 18 s on 16 vCPUs (AMD EPYC).", "Together these used 37 vCPU-minutes."]}}